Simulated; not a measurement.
{"formula": "KLiZrTe3", "space_group": "P2_1/m", "property": "spin–orbit splittings at the band edges", "method": {"name": "r²SCAN with spin–orbit coupling", "program": "dft", "known_error": "In our tests on 11 semiconductors with no atom heavier than tellurium, r²SCAN's split-off energies were typically 5% under the measured ones (in Carrier and Wei, arXiv:cond-mat/0403409), while its gaps are usually too narrow, and its spin splittings have had only one test against measurement (Sakano et al., arXiv:1205.3005)."}, "notes": ["The bands, and so the gap, were made self-consistent with spin–orbit coupling, with no atom moved.", "The crystal has an inversion, which with time reversal keeps every level twofold, so no band's spins are split.", "Coordinates of k are in the reciprocal axes of the conventional cell.", "The remaining notes are on the crystal's structure and ground state.", "Without spin–orbit coupling, a narrow gap in r²SCAN+rVV10 of a compound of Sb, Te, Hg or Tl can be too wide as well as too narrow.", "With spin–orbit coupling a gap in r²SCAN+rVV10 is usually too narrow, so it needn't be nearer the real one than the gap without."], "caution": "Some of these results are doubtful; see the notes after them.", "values": {"r²SCAN_gap_without_the_coupling_eV": 0.63, "r²SCAN_gap_with_the_coupling_eV": 0.38, "valence_top_at": "Γ", "conduction_bottom_at": "near k = (0.04, 0, 0.21)", "valence_spin_splitting_meV": 0, "valence_spin_splitting_coefficient_α_eV_Å": 0, "conduction_spin_splitting_meV": 0, "conduction_spin_splitting_coefficient_α_eV_Å": 0}, "structure": {"cell": {"a": 9.189, "b": 4.243, "c": 10.136, "beta": 107.98}, "sites": [["K", "2e", 0.2171, 0.25, 0.2621], ["Li", "2e", 0.0777, 0.25, 0.6004], ["Zr", "2e", 0.6824, 0.25, 0.1597], ["Te", "2e", 0.114, 0.25, 0.8761], ["Te", "2e", 0.5442, 0.25, 0.8508], ["Te", "2e", 0.7644, 0.25, 0.4523]], "relaxed_in": "r²SCAN+rVV10", "starting_structure": "a calculated one from the Alexandria database"}, "ground_state": {"method": "r²SCAN+rVV10", "program": "dft", "energy_above_hull_meV_per_atom": 1, "magnetic_order": "none"}, "notes_on_the_results": {"notes": ["Without the coupling, the valence edge at Γ has three levels within 439 meV. With it, the second pair of levels there lies 255 meV lower than the first, and the third 831 meV lower. The closest fit to one threefold level has a split-off energy of 599 meV. That doesn't count as a value, since levels so far apart may be unrelated, and fit by chance.", "Without the coupling, the conduction edge isn't a threefold level that lies clear of the other bands, so it gets no split-off energy."]}, "run_times": {"this_property": ["r²SCAN single point, 2 runs (12 atoms): 11 s (24 k-points) and 28 s (120 k-points) on 4 vCPUs (Intel Xeon).", "r²SCAN single point with band energies, 2 runs (12 atoms, 60 k-points): 9 s (bands at 28 k-points) and 23 s (bands at 119 k-points) on 16 vCPUs (Intel Xeon).", "r²SCAN+SOC single point with band energies (12 atoms, 40 k-points, with a search for the band edges over many further k-points): 28 s on 16 vCPUs (Intel Xeon).", "Together these used 19 vCPU-minutes."]}}